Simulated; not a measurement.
{"formula": "C12H18O2", "space_group": "P-1", "property": "relaxed structure and formation energy", "method": {"name": "r²SCAN+rVV10", "program": "dft", "known_error": "On molecular and organic crystals with hydrogen in our tests, none with a Hubbard U, it put 14 formation energies 0.1 eV per atom below their measured enthalpies, and made volumes 5% too small, on average. Its competing phases and elements may have used any of our builds. Put on one zero, their energies agreed within 0.13 meV per atom in nine of ten, but about one magnetic run in fifty ended in another state."}, "notes": ["The hull is built from a list of measured and predicted phases of these elements, in the same method. Most of those were relaxed by a learned potential and then loosely by DFT, which in a few left the potential's cell as it was.", "The formation energy leaves out zero-point energy, which matters with so much hydrogen.", "The cohesive energy is relative to free atoms, and not to free molecules.", "An organic compound can lie far above the hull and still keep, since its bonds change only over high barriers.", "The groups are judged by their atoms' distances, and leave out bonds to metals.", "A label such as C1 counts that element's sites, in the structure's order.", "The formation energy is relative to graphite, H₂ molecules and O₂ molecules.", "Our list of phases has no other structure of this formula, so none was compared.", "In a crystal of molecules, the gap in r²SCAN+rVV10 was typically 35 to 45% narrower than by G₀W₀ in our tests."], "values": {"formation_energy_eV_per_atom": -0.224, "energy_above_hull_meV_per_atom": 116, "cohesive_energy_eV_per_atom": 4.61, "band_gap_eV": 3.43, "gap_is_direct": false, "least_direct_gap_eV": 3.46, "density_g_per_cm3": 1.34, "volume_Å3_per_atom": 7.54, "magnetic_order": "none", "covalent_groups_of_non_metals_per_formula_unit": {"C12H18O2": 1}, "dimensions_of_bonding": 0, "is_polar": false, "nearest_neighbours_Å": {"C–H": 1.09, "C–O": 1.22}, "neighbours": {"C1, C3 and C8": "1 H at 1.09 to 1.10 Å and 3 C at 1.52 to 1.56 Å", "C2 and C7": "1 O at 1.22 Å and 2 C at 1.50 to 1.52 Å", "C4, C5, C6, C9, C10 and C12": "2 H at 1.09 to 1.10 Å (107 to 109° apart) and 2 C at 1.50 to 1.55 Å (C–C–C 104 to 118°)", "C11": "3 H at 1.09 Å and 1 C at 1.52 Å", "H1, H2, H3, H4, H5, H6, H7, H8, H9, H10, H11, H12, H13, H14, H15, H16, H17 and H18": "1 C at 1.09 to 1.10 Å", "O1 and O2": "1 C at 1.22 Å"}, "lowest_mixture_of_other_formulas": [{"formula": "CH4", "space_group": "I-43m", "share_of_atoms": 0.547, "formation_energy_eV_per_atom": -0.258, "structure_is_from": "the Materials Project"}, {"formula": "C", "share_of_atoms": 0.266}, {"formula": "H2O", "space_group": "R-3", "share_of_atoms": 0.188, "formation_energy_eV_per_atom": -1.067, "structure_is_from": "the Materials Project"}], "energy_above_that_mixture_meV_per_atom": 116}, "structure": {"cell": {"a": 5.174, "b": 6.409, "c": 15.589, "alpha": 80.94, "beta": 86.18, "gamma": 71.06}, "sites": [["C", "2i", 0.0047, 0.0658, 0.3611], ["C", "2i", 0.01, 0.8951, 0.2225], ["C", "2i", 0.0464, 0.6872, 0.6805], ["C", "2i", 0.0585, 0.6238, 0.849], ["C", "2i", 0.1465, 0.8782, 0.3071], ["C", "2i", 0.152, 0.9638, 0.141], ["C", "2i", 0.2104, 0.6255, 0.763], ["C", "2i", 0.2063, 0.1857, 0.141], ["C", "2i", 0.2115, 0.5649, 0.6074], ["C", "2i", 0.2747, 0.9323, 0.5996], ["C", "2i", 0.3532, 0.243, 0.0571], ["C", "2i", 0.3873, 0.7084, 0.564], ["H", "2i", -0.0085, 0.5322, 0.1431], ["H", "2i", 0.0297, -0.0273, 0.0851], ["H", "2i", 0.0681, 0.5563, 0.5606], ["H", "2i", 0.147, 0.3466, 0.3048], ["H", "2i", 0.1425, 0.0419, 0.4149], ["H", "2i", 0.146, 0.7203, 0.3458], ["H", "2i", 0.2017, 0.6072, 0.9], ["H", "2i", 0.233, 0.2545, 0.0004], ["H", "2i", 0.2575, 0.0773, 0.5501], ["H", "2i", 0.3495, 0.8325, 0.1371], ["H", "2i", 0.3409, 0.1673, 0.1947], ["H", "2i", 0.3318, 0.3946, 0.632], ["H", "2i", 0.3588, 0.8704, 0.2937], ["H", "2i", 0.3728, 0.7311, 0.4933], ["H", "2i", 0.406, 0.9397, 0.6503], ["H", "2i", 0.3855, 0.4036, 0.0561], ["H", "2i", 0.3971, 0.3726, 0.4207], ["H", "2i", 0.4486, 0.8838, 0.9488], ["O", "2i", 0.2043, 0.1454, 0.7793], ["O", "2i", 0.4598, 0.568, 0.7605]], "relaxed_in": "r²SCAN+rVV10", "before_relaxation": {"source": "a measured one from the Crystallography Open Database", "space_group": "P-1", "cell": {"a": 5.328, "b": 6.629, "c": 16.35, "alpha": 80.3, "beta": 84.22, "gamma": 70.1}, "sites": [["C", "2i", 0.0098, 0.0721, 0.3581], ["C", "2i", 0.0157, 0.9121, 0.2247], ["C", "2i", 0.0449, 0.6862, 0.6807], ["C", "2i", 0.0472, 0.6146, 0.842], ["C", "2i", 0.1481, 0.8937, 0.3041], ["C", "2i", 0.1475, 0.9863, 0.145], ["C", "2i", 0.2009, 0.6233, 0.7595], ["C", "2i", 0.2052, 0.1979, 0.1437], ["C", "2i", 0.2093, 0.5705, 0.6099], ["C", "2i", 0.259, 0.9279, 0.6009], ["C", "2i", 0.3475, 0.2515, 0.0615], ["C", "2i", 0.3742, 0.7117, 0.5662], ["H", "2i", 0.0022, 0.5138, 0.1515], ["H", "2i", 0.0333, 0.0068, 0.1003], ["H", "2i", 0.0949, 0.5563, 0.571], ["H", "2i", 0.1232, 0.3381, 0.3062], ["H", "2i", 0.1255, 0.0557, 0.4019], ["H", "2i", 0.1587, 0.7562, 0.3364], ["H", "2i", 0.1657, 0.6004, 0.8847], ["H", "2i", 0.2304, 0.2776, 0.0171], ["H", "2i", 0.2391, 0.0479, 0.5571], ["H", "2i", 0.3136, 0.8743, 0.1356], ["H", "2i", 0.3231, 0.1772, 0.1874], ["H", "2i", 0.3243, 0.4288, 0.6315], ["H", "2i", 0.3258, 0.8976, 0.2898], ["H", "2i", 0.36, 0.7344, 0.507], ["H", "2i", 0.3718, 0.9365, 0.6414], ["H", "2i", 0.3929, 0.3795, 0.0622], ["H", "2i", 0.4412, 0.3567, 0.4211], ["H", "2i", 0.4931, 0.868, 0.9467], ["O", "2i", 0.1862, 0.1333, 0.7751], ["O", "2i", 0.4405, 0.5733, 0.7561]]}}, "measured": ["Measured at 297 K: a = 5.328 Å, b = 6.629 Å, c = 16.350 Å, α = 80.30°, β = 84.22° and γ = 70.10° (Umehara et al., Acta Crystallographica C, 1999; COD 2009038). The relaxed volume is 9.7% smaller. In the measured cell, the relaxed fractional coordinates put every atom but H within 0.17 Å of its measured place, and every H within 0.37 Å. A measured place of H is often rough, above all where it was found with X-rays, which hardly see H and put it too near the atom that it is bonded to."], "notes_on_the_results": {"notes": ["DFT reaches this structure both by itself and after a learned potential has taken the relaxation's first steps. No distortion of lower symmetry was looked for, except any that an order of spins or orbitals brings, so the crystal may be unstable against one.", "Its volume ends 10% smaller than in the measured structure from which it began. The calculation leaves out thermal and zero-point expansion.", "The strongest bonds, judged by their lengths, form separate C₁₂H₁₈O₂ groups, and the shortest contact between those is H–H at 2.16 Å. Between atoms other than H it is C–O at 3.06 Å.", "No moments survive from a start with parallel spins.", "The band gap is indirect, from the zone-boundary point k = (0.5, 0.5, 0) to a point near k = (0.25, 0.57, 0.67). The least direct gap lies at a point near k = (0.37, 0.6, −0.05). Here k is in the reciprocal axes of the conventional cell."]}, "run_times": {"relaxation_and_ground_state": ["The learned potential PET-MAD, first guess at the structure, which DFT may not use (64 atoms): 31 s on 4 vCPUs (AMD EPYC).", "r²SCAN+rVV10 single point, 2 runs (64 atoms, 24 k-points, spin-polarised): 10 s each on 16 vCPUs (AMD EPYC).", "r²SCAN+rVV10 relaxation, 4 runs (64 atoms): from 12 s (16 k-points, 6 steps) to 27 s (24 k-points, 12 steps) on 16 vCPUs, summing to 81 s.", "r²SCAN+rVV10 single point with band energies, 3 runs (64 atoms, 24 k-points): from 9 s (bands at 30 k-points) to 15 s (bands at 70 k-points) on 16 vCPUs (AMD EPYC), summing to 34 s.", "Together these used 38 vCPU-minutes."]}}